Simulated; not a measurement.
{"formula": "Sr2BiV3O11", "space_group": "P-1", "property": "Seebeck coefficient against doping and temperature", "of": {"carriers": "electrons"}, "method": {"name": "Boltzmann equation at a constant relaxation time, on r²SCAN's bands with spin–orbit coupling", "program": "The DFT code and BoltzTraP2 26.3.1", "known_error": "In our only tests with gaps over 1 eV in r²SCAN, on three oxides and TiCoSb, whose gaps reach 2.2 eV, it fell short of all 14 measured coefficients, typically by a third. Our checks add no k-points between the lines that a note describes, so a value can occasionally be off by several times what they show, above all where many bands cross near an edge, as in a supercell."}, "notes": ["Each mass is that of one parabolic band with as many electrons and the same conductivity or Seebeck coefficient.", "While one sign of carrier conducts, the coefficient depends on how the relaxation time changes with energy, and not on its length. The second set of values has scattering in proportion to the density of states, which in doped crystals missed measurements by more, nearly always falling short, and sometimes had the wrong sign.", "The highest power factor is sought among the dopings of 10¹⁷ to 10²¹ per cm³ that give the coefficient the carriers' own sign, and leave the Fermi level within 0.5 eV of the gap.", "Doping only moves the Fermi level in the static crystal's bands, which is crude at 10²¹ per cm³. Phonon drag and polarons are left out, and whether the crystal can be so doped or so heated isn't calculated."], "caution": "Some of these results are doubtful; see the notes after them.", "structure": {"cell": {"a": 6.984, "b": 7.009, "c": 10.225, "alpha": 98.87, "beta": 95.76, "gamma": 92.54}, "sites": [["Sr", "2i", 0.147, 0.2543, 0.4761], ["Sr", "2i", 0.1583, 0.6079, 0.8646], ["Bi", "2i", 0.3468, 0.076, 0.1406], ["V", "2i", 0.1392, 0.1114, 0.8351], ["V", "2i", 0.3423, 0.7634, 0.5391], ["V", "2i", 0.3683, 0.5769, 0.237], ["O", "2i", 0.0451, 0.0578, 0.2327], ["O", "2i", 0.084, 0.2584, 0.9726], ["O", "2i", 0.1634, 0.4655, 0.2633], ["O", "2i", 0.1861, 0.9139, 0.489], ["O", "2i", 0.2002, 0.2576, 0.7301], ["O", "2i", 0.1998, 0.6041, 0.5986], ["O", "2i", 0.3276, 0.7493, 0.1375], ["O", "2i", 0.3285, 0.9719, 0.8927], ["O", "2i", 0.4686, 0.1264, 0.3506], ["O", "2i", 0.4734, 0.6596, 0.4055], ["O", "2i", 0.4926, 0.4026, 0.1561]], "relaxed_in": "r²SCAN", "starting_structure": "a calculated one from the Materials Project"}, "values": {"net_doping_per_cm3": [1e+18, 1e+19, 1e+20, 1e+21], "seebeck_coefficient_microvolt_per_K": {"300 K": [-724, -526, -327, -132], "600 K": [-766, -567, -368, -165], "900 K": [-781, -583, -384, -180]}, "seebeck_coefficient_with_scattering_by_density_of_states_microvolt_per_K": {"300 K": [-720, -521, -322, -119], "600 K": [-759, -560, -361, -158], "900 K": [-775, -576, -377, -173]}, "seebeck_coefficient_by_axis_microvolt_per_K": {"best conducting": {"300 K": [-727, -529, -330, -133], "600 K": [-766, -568, -369, -165], "900 K": [-781, -582, -383, -179]}, "second": {"300 K": [-659, -460, -262, -83], "600 K": [-736, -538, -340, -153], "900 K": [-787, -588, -391, -200]}, "third": {"300 K": [-684, -486, -289, -118], "600 K": [-792, -594, -397, -212], "900 K": [-854, -656, -458, -267]}}, "conductivity_over_relaxation_time_1e18_per_ohm_m_s": {"300 K": [0.0053, 0.053, 0.52, 5.0], "600 K": [0.0044, 0.044, 0.44, 4.1], "900 K": [0.0034, 0.034, 0.34, 3.1]}, "conductivity_over_relaxation_time_by_axis_1e18_per_ohm_m_s": {"best conducting": {"300 K": [0.015, 0.15, 1.5, 14], "600 K": [0.013, 0.13, 1.3, 12], "900 K": [0.0099, 0.099, 0.98, 9.0]}, "second": {"300 K": [0.00066, 0.0066, 0.062, 0.38], "600 K": [0.00036, 0.0036, 0.035, 0.29], "900 K": [0.00027, 0.0027, 0.026, 0.23]}, "third": {"300 K": [0.00011, 0.0011, 0.011, 0.077], "600 K": [8.7e-05, 0.00087, 0.0086, 0.079], "900 K": [8.6e-05, 0.00086, 0.0085, 0.084]}}, "fermi_level_above_the_conduction_band_bottom_eV": {"300 K": [-0.17, -0.11, -0.05, 0.03], "600 K": [-0.37, -0.25, -0.13, 0.0], "900 K": [-0.6, -0.42, -0.24, -0.04]}, "conductivity_mass_in_electron_masses": {"300 K": [5.4, 5.4, 5.4, 5.7], "600 K": [6.4, 6.4, 6.5, 6.9], "900 K": [8.2, 8.2, 8.3, 9.1]}, "seebeck_mass_in_electron_masses": {"300 K": [6.0, 6.0, 5.9, 5.1], "600 K": [4.1, 4.1, 4.1, 3.5], "900 K": [3.1, 3.1, 3.1, 2.7]}, "highest_power_factor_over_relaxation_time_1e10_W_per_m_K2_s": {"300 K": 9.2, "600 K": 11, "900 K": 10}, "doping_at_that_power_factor_per_cm3": {"300 K": 6e+20, "600 K": 7e+20, "900 K": 8e+20}, "seebeck_coefficient_at_that_power_factor_microvolt_per_K": {"300 K": -173, "600 K": -193, "900 K": -198}, "gap_of_these_bands_eV": 2.96}, "ground_state": {"method": "r²SCAN", "program": "dft", "energy_above_hull_meV_per_atom": 0, "magnetic_order": "none"}, "notes_on_the_results": {"notes": ["The electrons are so heavy that they may hop rather than move in bands, which the calculation assumes.", "The bands have a gap of 2.96 eV, against a gap of 3.05 eV without spin–orbit coupling.", "Within 0.3 eV of their bottom, the conduction bands have minima at the zone-boundary point k = (0.5, −0.5, 0) (one valley), at the zone-boundary point k = (0, 0.5, 0) (one valley, 0.06 eV higher) and at the zone-boundary point k = (0, 0.5, 0) (one valley, 0.23 eV higher). Here k is in the reciprocal axes of the conventional cell. Valleys with a barrier of under 15 meV between them count as one. Where two bands cross, the interpolation can make the crossing look like a valley.", "The sums count the calculated bands' states within 1.2 eV of the band edges, with BoltzTraP2's limit on the Fermi function's argument (fd._FD_XMAX) set to 60. For the second set, our script finds the mean squared velocity at each energy in bins of 0.005 meV, on up to eight randomly shifted k-meshes.", "BoltzTraP2 interpolated the bands from 400 k-points that symmetry leaves distinct, and misses further points near the edges by about 1 meV. The crystal's lattice planes lie up to 10.0 Å apart, so each k-point near a band edge was put on a line of 12 across the zone, at right angles to those planes. As a check, the sums were repeated with lines of half as many, and with a Fourier series that is smoother from one line to the next, each time with other random shifts. That changes the given tables of Seebeck coefficients and conductivities by 2% or less, with a coefficient's size taken as at least 86 μV/K and at most 500.", "The values without an axis are for grains of all orientations side by side. In so low a symmetry the axes are the conductivity's principal ones, which are found anew at each doping and temperature. It can conduct under 5% as well along the second and along the third as it does at best, so the coefficient there is of little use.", "The remaining notes are on the crystal's structure and ground state.", "Without spin–orbit coupling, a wide gap in r²SCAN of an oxide of Bi is typically within about 10% of the measured edge of absorption."]}, "run_times": {"this_property": ["r²SCAN+SOC single point with band energies, 2 runs (34 atoms, 24 k-points): 2.4 min (bands at 50 k-points) and 3.2 min (bands at 115 k-points) on 16 vCPUs (Intel Xeon).", "r²SCAN+SOC single point with band energies, 2 runs (34 atoms, 24 k-points): 3.2 min (bands at 136 k-points) and 6.7 min (bands at 137 k-points) on 16 vCPUs (Intel Xeon).", "BoltzTraP2, band interpolation and Boltzmann transport, 3 runs (34 atoms, 27 bands): from 34 s (202 irreducible k-points) to 53 s (400 irreducible k-points) on 4 vCPUs (AMD EPYC), summing to 2.3 min.", "BoltzTraP2, band interpolation and search for valleys (34 atoms, 27 bands, 133 irreducible k-points): 2 s on 4 vCPUs (AMD EPYC).", "Together these used 4.3 vCPU-hours."]}}